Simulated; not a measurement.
{"formula": "Tl3AgF6", "space_group": "C2/m", "property": "refractive index and optical absorption", "method": {"name": "r²SCAN by independent particles, moved to HSE06's gap, without excitons, local fields, phonons or spin–orbit coupling", "program": "dft", "known_error": "In our tests on 54 crystals with direct gaps over 1.2 eV, it missed the refractive index measured below the gap by 3% on average, while Abbe numbers were about a quarter too high, and absorption near the edge was often only half the measured."}, "notes": ["If p, d or f levels of Tl form a band edge, spin–orbit coupling mixes them, which can brighten a weak or forbidden transition, though not one that parity forbids.", "The onsets share the error of HSE06's gap. In our tests on 80 compounds of Cu or Ag, HSE06 missed the measured gap by 0.35 eV on average, and was usually too narrow.", "In our tests on five halides of Tl or Pb, HSE06's gap with the coupling was 0.4 to 1.0 eV narrower than the measured one.", "The remaining notes are on the crystal's structure and ground state.", "r²SCAN puts Cu's and Ag's filled d levels too high, so such a compound's gap is typically 1 to 2 eV too narrow, and can close."], "structure": {"cell": {"a": 10.946, "b": 6.151, "c": 6.553, "beta": 126.13}, "sites": [["Tl", "2a", 0, 0, 0], ["Tl", "4i", 0.2459, 0, 0.757], ["Ag", "2d", 0, 0.5, 0.5], ["F", "4i", 0.237, 0, 0.3212], ["F", "8j", 0.0543, 0.2476, 0.8252]], "relaxed_in": "r²SCAN", "starting_structure": "a calculated one from the Alexandria database"}, "values": {"refractive_index_at_long_wavelengths": 1.86, "electronic_permittivity": 3.47, "refractive_index_at_589_nm": 1.93, "refractive_index_at_589_nm_by_polarisation": {"along b": 1.92, "at 9° from c": 1.93, "nearly perpendicular to the bc plane": 1.95}, "birefringence_at_long_wavelengths": 0.018, "birefringence_at_589_nm": 0.026, "abbe_number": 15, "onset_of_direct_absorption_at_1_per_μm_eV": 3.57, "onset_above_band_gap_eV": 0.06, "onset_of_direct_absorption_at_10_per_μm_eV": 3.73, "direct_absorption_at_589_nm_per_μm": 0, "efficiency_of_an_ideal_solar_cell_0.5_μm_thick_by_direct_absorption_percent": 1.0}, "ground_state": {"method": "r²SCAN", "program": "dft", "energy_above_hull_meV_per_atom": 0, "magnetic_order": "none"}, "notes_on_the_results": {"notes": ["Every transition is moved up by 1.29 eV, which makes the least direct gap 3.51 eV, as in HSE06. That is also its band gap.", "The transition across r²SCAN's least direct gap, at Γ, is forbidden or nearly so: its Kane energy 2|p|²/m is under 0.01 eV. No transition at that point up to 3.0 eV higher has a mean Kane energy of 1 eV.", "The polarisations' onsets lie close together: their spread, from where one reaches 1 per μm to where all do, is 0.06 eV.", "Up to 11 eV, the mean ε₂, smoothed by 0.1 eV, has 6 peaks, of which the lowest in energy and the most prominent are 5.2 at 4.0 eV, 2.7 at 5.3 eV, 3.3 at 6.9 eV and 4.9 at 8.4 eV.", "The remaining notes are on the crystal's structure and ground state.", "The crystal's relaxation began in space group P2_1/c with 20 atoms in the primitive cell, and ended within 0.03 Å of the higher symmetry of space group C2/m."]}, "run_times": {"this_property": ["HSE06 single point with band energies (10 atoms, 60 k-points, bands at 4 k-points): 41 s on 16 vCPUs (Intel Xeon).", "r²SCAN single point with independent-particle optics (10 atoms, 5×5×5 k-mesh, 86 bands, k·p interpolation between the k-points): 37 s on 4 vCPUs (AMD EPYC).", "r²SCAN single point with independent-particle optics (10 atoms, 5×5×5 k-mesh, 1 k-point for the optics, 16 empty bands): 20 s on 4 vCPUs (Intel Xeon).", "Together these used 15 vCPU-minutes."]}}